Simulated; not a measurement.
{"formula": "SrCa4O5", "space_group": "C2/m", "property": "point defect", "of": {"defect": "Ca vacancy", "site": ["Ca", "4i", 0.399, 0, 0.5952]}, "method": {"name": "r²SCAN supercell at one k-point, searched from several starting structures in PBEsol, corrected for its size, and set against HSE06's band edges", "program": "VASP 6.6.1, with our DFT code for the band edges and the permittivity, and pydefect 0.10.1 for the correction", "known_error": "This sort of defect wasn't checked systematically, but donors' levels deeper than 0.1 eV were 0.4 eV from measured ones on average, and anion vacancies' 0.6 eV, and localised holes were up to 0.8 eV too deep; formation energies were 0.5 eV off for Schottky and Frenkel pairs, nearly all in halides, and a like calculation of neutral oxygen vacancies was 0.8 eV off."}, "notes": ["The remaining notes are on the crystal's structure and ground state.", "The gap in r²SCAN is typically 20 to 30% too narrow, by our tests."], "caution": "Some of these results are doubtful; see the notes after them.", "values": {"host_band_gap_eV": 5.16, "stable_charges": null, "transition_levels": [{"charges": "0/-1", "above_valence_band_eV": null, "below_conduction_band_eV": null}, {"charges": "-1/-2", "above_valence_band_eV": 1.47, "below_conduction_band_eV": 3.7, "kind": "hole localised at the defect"}], "formation_energy_with_fermi_level_at_valence_band_top_eV": {"+2": 3.58, "0": null, "-1": 4.21, "-2": 5.67}, "formation_energy_with_fermi_level_in_mid_gap_eV": 0.51, "growth_for_these_energies": {"favours_the_defect": "most", "chemical_potentials_from_elements_at_0_K_eV": {"Ca": -5.34}, "in_equilibrium_with": ["the phases into which the crystal would decompose, in its place", "O₂ gas at 1000 K and 1 bar", "solid CaO from the Materials Project"]}, "opposite_growth": {"chemical_potentials_from_elements_at_0_K_eV": {"Ca": -0.49}, "in_equilibrium_with": ["the phases into which the crystal would decompose, in its place", "elemental Sr", "solid CaO from the Materials Project", "solid SrO from the Materials Project"], "adds_to_formation_energy_eV": 4.85}, "unpaired_electrons": {"-1": 1, "-2": 0}, "capture_of_a_carrier": {"charge_before": -1, "captures": "electron", "zero_phonon_line_eV": 3.7, "relaxation_energy_eV": 0.91, "mean_phonon_energy_meV": 49, "huang_rhys_factor": 18.7, "classical_barrier_to_nonradiative_capture_eV": 2.14, "emission_peak_if_radiative_eV": 2.79, "emission_width_at_300_K_eV": 0.58}}, "structure": {"cell": {"a": 11.429, "b": 3.44, "c": 8.452, "beta": 119.49}, "sites": [["Sr", "2a", 0, 0, 0], ["Ca", "4i", 0.1979, 0, 0.7962], ["Ca", "4i", 0.399, 0, 0.5952], ["O", "2c", 0, 0, 0.5], ["O", "4i", 0.2039, 0, 0.3082], ["O", "4i", 0.3951, 0, 0.1074]], "relaxed_in": "r²SCAN", "starting_structure": "a calculated one from the Alexandria database"}, "ground_state": {"method": "r²SCAN", "program": "our DFT code", "energy_above_hull_meV_per_atom": 20, "magnetic_order": "none"}, "notes_on_the_results": {"notes": ["Charges from +2 to −2 were calculated, in a supercell of 80 atoms whose images lie 10.9 Å apart. There, at one mean-value k-point, away from Γ, VASP relaxed 37 defect structures with PBEsol, and then, with r²SCAN, the best at each charge that the defect held. A relaxation stops, often at its first step in the second functional, once it is predicted to gain under 4 meV more in the first or 8 meV in the second, and that gain is counted. One that runs out of steps may have up to 50 meV left. The size correction (after Kumagai and Oba) uses a static permittivity of 15.0 to 16.1 by axis. Of two sites it is on the one that is lowest at a charge of −2, by 0.12 eV in PBEsol. Its other charges were started only there, and on another site its levels may differ.", "Aligned by the mean electrostatic potential, HSE06's valence-band top lies 0.73 eV below r²SCAN's, and its conduction-band bottom 0.37 eV above r²SCAN's, whose gap is 4.06 eV with the supercell's settings. Unless it is said below, a deep level stays put while those edges move, so its depth changes by that edge's shift.", "The level (0/−1) isn't given: a further hole may well be held like the one before it, but this method can't show how deeply. At the level (−1/−2) the hole is localised on a single O (one with 4 Ca and 1 Sr neighbours). Its energy is taken from the orbital that it empties, in the distorted cell with that orbital filled, since r²SCAN would spread it out, and moves with the valence-band top from r²SCAN to HSE06.", "At a charge of −2, its 6 nearest O (at first 2.35 to 2.46 Å away) move about 0.2 Å outwards. At a charge of +2, one O atom nearby moves 2.1 Å, into the empty site, and then has 2 O at 1.50 Å. At a charge of −1 the defect has the localised hole. 81% of its orbital is on one O. The O's bond to Sr, of 2.38 Å, lengthens by 0.05 Å, and its 4 bonds to Ca, of 2.38 Å, lengthen by 0.12 Å.", "These energies put the crystal 20 meV per atom above its competing phases of other formulas, which is within the functional's error, so it is taken as level with them, which narrows the chemical potentials' range or fixes them.", "At a charge of −1 the defect can capture an electron from the conduction-band bottom, which frees 3.70 eV. The atoms then move, by 1.8 amu^½ Å in mass-weighted distance, and give 0.91 eV to phonons, so the emission peaks at 2.79 eV. Of that relaxation, 0.36 eV is the correction for the cell's size, mostly for the ions' polarisation beyond it. The motion and its forces are only those within the cell. By the forces that set off that motion, the phonons' mean energy is 49 meV, and so the Huang–Rhys factor is 19. That makes the band 0.50 eV wide at half its height in the cold, and 0.58 eV at 300 K. The two states' parabolas cross 2.1 eV up, which is the classical barrier to capture without light. Any error in HSE06's gap passes into these energies. Stiff modes rule the phonons' mean energy, so the Huang–Rhys factor is a lower bound. In our tests in GaN, this method's emission peaks were 0.15 to 0.9 eV too low.", "At a charge of +2 at least one starting structure didn't settle, or rearranged the whole cell, and is left out. At a charge of 0 or above, the vacancy's holes can bond the anions around it in many ways. So further starting structures brought those anions together, or moved one towards the empty site. The most promising new structures, if any, were also relaxed in r²SCAN, and count where it finds them clearly lower. A still lower one isn't ruled out.", "These further numbers aren't settled. By r²SCAN's own states, at +2, +1, 0, −1 and −2, without the trapped one, the metastable (0/−1) lies 0.38 eV above the valence-band top, and (+1/−2) lies 0.61 eV above the valence-band top. A carrier in a wide orbital is counted from its band edge there, and moves with it from r²SCAN to HSE06. The energy of so spread a hole depends on the cell. At its one k-point, the perfect crystal's highest filled level lies 0.15 eV below the valence-band top.", "By this method a hole also traps itself in the perfect crystal, by 0.26 eV, so no more than the rest of its depth binds it to the defect. Whether a charge more positive than 0 is stable isn't known, since that turns on an energy that this method can't give.", "These numbers aren't settled, and are only for information. The charges that came out stable are +2, −1 and −2. With the Fermi level at the valence-band top, the formation energy came out at 3.84 eV at a charge of +1 and 4.13 eV or less at 0. A bound isn't a run's energy, but that of the next charge with a weakly bound carrier added. Counted from the valence-band top, the runs put the level (+2/−1) at 0.21 eV.", "O₂ is taken as no richer than at 1000 K and 1 bar, and all else is at 0 K. With the Fermi level less than 2.33 eV below the conduction-band bottom its energy is below zero, so it would form until it had pushed the Fermi level back.", "Only the nearest neighbours are listed, so longer bonds may be left out. HSE06 often makes so wide a gap too narrow, by a few tenths of an eV or, in the widest, by over 2 eV, so levels may lie further from one edge or both than is given, and one just inside the true gap may be missed. The edges' error also passes into the formation energies of charged states, and of those with a shallow or localised carrier."]}, "run_times": {"this_property": ["Our DFT code, r²SCAN single point (10 atoms, 81 k-points): 8 s on 4 vCPUs (AMD EPYC).", "Our DFT code, HSE06 single point (10 atoms, 36 k-points): 27 s on 16 vCPUs (AMD EPYC).", "Our DFT code, r²SCAN single point with band energies (10 atoms, 144 k-points, bands at 4 k-points): 10 s on 4 vCPUs (AMD EPYC).", "Our DFT code, r²SCAN DFPT Γ-point phonons, permittivity and Born charges with their ground state (10 atoms, 81 k-points, further k-points of its own for the field's response): 19 s on 16 vCPUs (AMD EPYC).", "pydefect, finite-size charge corrections, 36 runs: 2 to 6 s each on 4 vCPUs, summing to 1.7 min.", "Its runs, timed or not, include those on the perfect crystal, and any on an element, but not those behind its hull of competing phases."]}}